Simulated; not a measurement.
{"formula": "ScZrAu2Ga2", "space_group": "P-6m2", "property": "electric field gradients and quadrupole couplings", "method": {"name": "r²SCAN", "program": "dft", "known_error": "These runs use's own PAW data, which differ from the ground state's."}, "notes": ["The gradients are for atoms at rest. Vzz is the tensor's principal value of largest size. A coupling is the size of eQVzz/h, for the isotope's tabulated quadrupole moment Q (Stone, IAEA, INDC(NDS)-0833, 2021).", "Spin–orbit coupling is left out, which can move the gradients at and beside Au. In our tests it moved some heavy elements' by next to nothing, and Bi's in Bi₂Se₃ by over half."], "caution": "Some of these results are doubtful; see the notes after them.", "structure": {"cell": {"a": 4.389, "c": 6.606}, "sites": [["Sc", "1a", 0, 0, 0], ["Zr", "1b", 0, 0, 0.5], ["Au", "2h", "1/3", "2/3", 0.2761], ["Ga", "2i", "2/3", "1/3", 0.2128]], "relaxed_in": "r²SCAN", "starting_structure": "a calculated one from the Open Quantum Materials Database"}, "values": {"sites": {"Sc": {"Vzz_1e21_V_per_m2": -1.78, "asymmetry": 0.0, "isotope": "45Sc", "quadrupole_coupling_size_MHz": 9.45, "highest_NQR_line_MHz": 2.02}, "Zr": {"Vzz_1e21_V_per_m2": -4.94, "asymmetry": 0.0, "isotope": "91Zr", "quadrupole_coupling_size_MHz": 21.0, "highest_NQR_line_MHz": 6.3}, "Au": {"Vzz_1e21_V_per_m2": 25.5, "asymmetry": 0.0, "Vzz_axis": "along c", "isotope": "197Au", "quadrupole_coupling_size_MHz": 337, "highest_NQR_line_MHz": 169}, "Ga": {"Vzz_1e21_V_per_m2": 5.54, "asymmetry": 0.0, "isotope": "69Ga", "quadrupole_coupling_size_MHz": 22.9, "highest_NQR_line_MHz": 11.5}}}, "ground_state": {"method": "r²SCAN", "program": "dft", "energy_above_hull_meV_per_atom": 35, "magnetic_order": "none"}, "notes_on_the_results": {"notes": ["By Löwdin's projections in the DFT code, Au's d orbitals hold 9.52 electrons, and dxy + dx²−y² − (dxz + dyz)/2 − dz² is −0.09, with z along the axis of Vzz. These counts move charge from anions to cations, so they compare only between sites with like neighbours, and to about 0.03 electron. A positive imbalance makes Vzz more positive, but uneven p orbitals, which aren't counted, often outweigh it.", "The gradient at Au is less sure than the known error says. Those of linear gold(I) were 11 to 38% too small, and those of square-planar gold(III) up to 1.9 mm/s off, most of all where the measured one is near zero.", "At Sc, Zr and Ga, a coarser mesh of k-points may change the gradient by up to a quarter, or by 0.04 × 10²¹ V/m² where it is small."]}, "run_times": {"this_property": ["r²SCAN single point with electric field gradients (6 atoms, 4,693 k-points): 92 s on 4 vCPUs (Intel Xeon).", "r²SCAN single point with electric field gradients on a coarser k-mesh as a check (6 atoms, 2,250 k-points): 35 s on 4 vCPUs (Intel Xeon).", "r²SCAN single point (6 atoms, 968 k-points): 30 s on 4 vCPUs (Intel Xeon).", "Together these used 10 vCPU-minutes."]}}